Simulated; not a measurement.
{"formula": "Rb2GeF6", "space_group": "P6_3mc", "property": "band gap", "method": {"name": "HSE06, without phonons or spin–orbit coupling, but for the values that name the coupling", "program": "dft"}, "structure": {"cell": {"a": 5.928, "c": 9.618}, "sites": [["Rb", "2a", 0, 0, 0], ["Rb", "2b", "1/3", "2/3", 0.2228], ["Ge", "2b", "1/3", "2/3", 0.8402], ["F", "6c", 0.1873, 0.8127, 0.7358], ["F", "6c", 0.4762, 0.5238, 0.9503]], "relaxed_in": "r²SCAN", "starting_structure": "a measured one from the Crystallography Open Database"}, "values": {"band_gap_eV": 8.73, "gap_type": "direct", "valence_top_at": "Γ", "conduction_bottom_at": "Γ", "least_direct_gap_eV": 8.73, "band_gap_with_spin_orbit_eV": 8.72}, "ground_state": {"method": "r²SCAN", "program": "dft", "energy_above_hull_meV_per_atom": 0, "band_gap_eV": 7.29, "magnetic_order": "none"}, "notes_on_the_results": {"notes": ["The gap with spin–orbit coupling is HSE06's, less the 0.01 eV that the coupling takes from the gap in r²SCAN on this structure."], "on_the_method": {"known_error": "In our tests on 19 halides to which it gave over 6 eV, HSE06 was 2 eV narrower than the measured gap on average."}}, "run_times": {"this_property": ["HSE06 single point with band energies (18 atoms, 32 k-points, bands at 2 k-points): 38 s on 16 vCPUs (AMD EPYC).", "r²SCAN+SOC single point with band energies (18 atoms, 48 k-points, with a search for the band edges over many further k-points): 40 s on 16 vCPUs (AMD EPYC).", "Together these used 21 vCPU-minutes.", "Of these, the runs added for a study of the band edges with spin–orbit coupling (methods run: r²SCAN+SOC) used 11 vCPU-minutes.", "A calculation may also rest on runs that weren't added for it."]}}